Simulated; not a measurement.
{"formula": "C10H16Cl2N2O4", "space_group": "P2_1/c", "property": "band gap", "method": {"name": "HSE06, without phonons or spin–orbit coupling, but for the values that name the coupling", "program": "dft", "known_error": ""}, "notes": ["Coordinates of k are in the reciprocal axes of the conventional cell."], "structure": {"cell": {"a": 8.574, "b": 8.452, "c": 10.769, "beta": 123.82}, "sites": [["C", "4e", 0.0225, 0.1011, 0.4039], ["C", "4e", 0.1482, 0.5239, 0.1565], ["C", "4e", 0.1725, 0.0894, 0.5561], ["C", "4e", 0.252, 0.5906, 0.6139], ["C", "4e", 0.4145, 0.7048, 0.0582], ["H", "4e", 0.1146, 0.6407, 0.5328], ["H", "4e", 0.2413, 0.0374, 0.1193], ["H", "4e", 0.2833, 0.6499, 0.9713], ["H", "4e", 0.3093, 0.6434, 0.7232], ["H", "4e", 0.3255, 0.5788, 0.4601], ["H", "4e", 0.4668, 0.6512, 0.1663], ["H", "4e", 0.5096, 0.5707, 0.6403], ["H", "4e", 0.5183, 0.6944, 0.0302], ["O", "4e", 0.2888, 0.5394, 0.2884], ["O", "4e", 0.3225, 0.1623, 0.6152], ["N", "4e", 0.3802, 0.6249, 0.5661], ["Cl", "4e", 0.0515, 0.2283, 0.2913]], "relaxed_in": "r²SCAN+rVV10", "starting_structure": "a measured one from the Crystallography Open Database"}, "values": {"band_gap_eV": 2.52, "gap_type": "indirect, but nearly direct", "valence_top_at": "Γ", "conduction_bottom_at": "zone-boundary point k = (0.5, 0, 0)", "least_direct_gap_eV": 2.53, "least_direct_gap_at": "zone-boundary point k = (0.5, 0, 0)", "band_gap_with_spin_orbit_eV": 2.52}, "ground_state": {"method": "r²SCAN+rVV10", "program": "dft", "energy_above_hull_meV_per_atom": 262, "band_gap_eV": 1.74, "magnetic_order": "none"}, "notes_on_the_results": {"notes": ["Spin–orbit coupling doesn't change the gap in r²SCAN on this structure, and so is taken not to change HSE06's.", "The remaining notes are on the crystal's structure and ground state.", "Its volume ends 8% smaller and its cell's b ends 7% shorter than in the measured structure from which it began. The calculation leaves out thermal and zero-point expansion."]}, "run_times": {"this_property": ["HSE06 single point with band energies (68 atoms, 20 k-points, bands at 6 k-points): 55 s on 32 vCPUs (Intel Xeon).", "r²SCAN single point, 2 runs (68 atoms): 5 s (16 k-points) and 11 s (72 k-points) on 16 vCPUs (AMD EPYC).", "r²SCAN single point with band energies, 2 runs (68 atoms, 16 k-points): 11 s (bands at 47 k-points) and 14 s (bands at 22 k-points) on 16 vCPUs.", "r²SCAN+SOC single point with band energies (68 atoms, 16 k-points, with a search for the band edges over many further k-points): 2.6 min on 16 vCPUs (Intel Xeon).", "Together these used 82 vCPU-minutes.", "Of these, the runs added for a study of the band edges with spin–orbit coupling (methods run: r²SCAN, r²SCAN+SOC) used 52 vCPU-minutes.", "A calculation may also rest on runs that weren't added for it."]}}